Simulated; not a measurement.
{"film": "amorphous In–Ga–Zn oxide (In:Ga:Zn = 3:2:1)", "defect": "a proton", "series": "Protons in whole cells of amorphous In–Ga–Zn oxides, from film to film", "method": "Plane-wave PAW DFT in our DFT code, at the one k-point (¼, ¼, ¼) and at the film's own fixed lattice. r²SCAN found the structures, with the middle of a smooth cutoff at 330 eV in the searches and then at 540 eV. HSE06, DD-PBE0 and HISS are single points at those structures, at 510 eV. DD-PBE0 has 1/ε∞ = 0.267 of exact exchange, by the film's calculated ε∞, and HISS is a double range-separated hybrid. An even number of electrons was relaxed without spin, and then tested for a lower magnetic state in r²SCAN, but not in the hybrids. \"HSE06, relaxed\" has each structure converged again in HSE06. The search alone was at the k-point (½, ½, ½). A site is named by the metals about its O in the perfect film. The proton was relaxed from three starts on every O, and from more on the lower ones, with no anneal of the film. The hydride was relaxed in holes throughout the cell, and again about the lowest. A minimum or a hop wasn't kept if its atoms that move over 0.5 Å are 20 or more, and form a chain across the cell, and so join their own images. A glass can relax for good when it's disturbed. So at low or limiting minima the defect was undone and the film relaxed, and any gain of over 0.05 eV was added back there, and at each minimum that is nearer to that film than to the first. That test can miss a gain, so a low site may still owe some of its depth to one. It can also find a gain that a form hadn't taken, which puts that form too high. At −1, H was also searched throughout the cell as a hydroxyl beside two electrons that metals trap, mostly by drawing two metals together as the O between them made way. That search was at (¼, ¼, ¼), and passed over any form whose undoing left the glass itself lower. Each such form has its own correction for images. It had no hops, so how fast it arises is unknown. The table's energies are r²SCAN single points at 540 eV on the search's structures. An O's lowest minimum may also be one that the search for hops came upon, and the low sites were searched hardest. The cell's lowest were relaxed again at 540 eV. A linear fit of ours, of the hybrids' energies to interatomic distances, then picked any further minima of charge +1 that a hybrid might put under the lowest, and up to three of those were converged too. One was passed over if it lay in another relaxed film, or if its own or a neighbour's undoing showed a gain in r²SCAN, or by that fit one of over half its depth in a hybrid. No value is the fit's. A formation energy has the Fermi level at the same method's conduction edge, with the atoms at rest, counts O from ½O₂ and H from ½H₂, and has Kumagai and Oba's correction for a charge's images, as the mean over the cell's converged structures at that charge. The level is the Fermi level at which the lowest forms that were found at the two charges tie, wherever they lie in the cell. It's counted from that edge, so one in the gap is negative. Lengths, charges and harmonic wavenumbers are r²SCAN's. In, Ga and Zn count as bonded to O within 2.65, 2.35 and 2.5 Å, and to H within 2.45, 2.2 and 2.25. A bond to O is broken or made if it passes that by 0.15 Å on both sides.", "film's_making": "The film is modelled by 8 cubic, periodic and stoichiometric cells of 174 atoms, with no surface and no hydrogen of their own. A learned potential cooled each from a melt, at 10 K/ps from 1,900 to 700 K, at no pressure. r²SCAN relaxed the cells to zero pressure, though a cube keeps a shear stress of about 1 GPa, and aged them: it put a vacancy (neutral, and +2) or a proton at each O, or a hydride beside each metal atom, relaxed, undid that and relaxed again, and kept any form that was over 0.04 eV lower with no O–O or metal–metal bond. A wider search can still find lower ones. A sputtered or ALD film isn't made so, and its structure may differ.", "known_errors": "In six cells of different compositions, r²SCAN's search for the proton went on with more starts at every O and about 70% more hops, which lowered the lowest site in one, by 0.06 eV. An anneal by a learned potential, of 32 ps at up to 900 K, then led to a deeper site in two, by 0.12 and 0.18 eV (9 and 15% of the long-range barrier), or in all six, by up to 0.5, if changes that span the cell count. None of those cells was of lowered density. Some of a site's depth in a hybrid may be a gain of the film's that r²SCAN lacks. The remaining tests were of defects at single sites in such films. Forms in five compositions were relaxed again in cells eight times as large, in r²SCAN at the lower cutoff and with no new search. Some bare vacancies then gave their electrons to the band, and fell by 0.4 to 1.5 eV (30% of r²SCAN's gap or more), so the small cell can hold forms that a film wouldn't. They were all three neutral ones whose filled level lay within 0.3 eV of the conduction edge, three of 13 from there to 0.7, and seven of nine at +1 within 0.6, but none of 13 deeper forms. With electrons kept at the defect, 39 levels moved by 0.05 eV (root mean square; 4% of that gap), and 81 formation energies by 0.06, but 20 others, in which more than five atoms move over 0.5 Å, by 0.18 (15%). At the same structures, 16 r²SCAN levels differed in VASP by 0.04 eV, and 40 formation energies by 0.07 (root mean squares; 3 and 5% of the gap). From each method's conduction edge, 29 levels lay on average 0.57 eV higher in r²SCAN than in the RPA with G₀W₀'s edge, and 0.40 higher in HSE06 (19 and 14% of G₀W₀'s gap). DD-PBE0's and HISS's differed from the RPA's by 2 and 5% of it (root mean squares), though their gaps are 17% wider. Those tests were made before the hydroxyl was searched at −1. With about twice the starts its energy stayed within 0.05 eV at 17 of 24 sites, fell at six, by up to 0.3 eV (about 25% of r²SCAN's gap), and rose at one, by 0.4. A site then also starts from the whole cell's other minima, which lowered about one in eight, by a median of 0.3 eV and up to 1.2. Others may be missed by as much. In cells eight times as large, 20 forms with two electrons trapped beside one H were relaxed again too. Five of the nine whose filled level lay over r²SCAN's conduction edge or within 0.3 eV of it gave them to the band, but none of 11 deeper ones. With their electrons kept, their levels moved by 0.05 eV (root mean square; 3% of r²SCAN's gap). With the hydroxyl, 13 r²SCAN levels differed in VASP by 0.02 eV (2% of the gap), and 11 lay on average 0.57 eV over the RPA's, HSE06's 0.36 over, DD-PBE0's 0.04 under and HISS's 0.06 over (19, 12, 1 and 2% of G₀W₀'s gap). The correction for images puts its whole charge at the H, which by a model of two point charges lowers its level by about 0.02 eV.", "lab_check": "We found no measured thermodynamic level or formation energy of this defect in an amorphous film, so those and their trends with composition are unchecked. r²SCAN and HSE06 make H a shallow donor in crystalline ZnO, In₂O₃ and β-Ga₂O₃, as H or muonium is observed to be, while DD-PBE0 and HISS put its (+1/−1) level 0.3 eV under β-Ga₂O₃'s conduction edge. In dense amorphous InGaZnO₄ each method makes the lowest H⁺ stabler than the lowest H⁻ up to the conduction edge, in all eight cells, and in HSE06 no neutral atom was stable at any of 58 sites, as measured carriers and muons imply. A hydroxyl beside two trapped electrons, which was searched after that check, is stabler than the cell's lowest H⁺ at the edge in one of them in DD-PBE0 and HISS, and in none in r²SCAN or HSE06. With no bar set, H⁻'s filled level there (at the 50 or so sites where it stood out from the valence band) was on average 27% shallower in HSE06 than a measured state that grows with H but may be OH's, and 3 to 6% deeper in HISS and DD-PBE0. Five of hydrogen's harmonic wavenumbers in crystalline ZnO and In₂O₃ were 5.3% from measured ones in r²SCAN (root mean square, with the stretches' anharmonicity taken out), which just misses our bar of 5%. HSE06's gap of amorphous InGaZnO₄ is 21% under measured ones, and DD-PBE0's and HISS's are 8 to 9% over.", "cell": {"name": "cell 4", "atoms": "In36 Ga24 Zn12 O102", "side_Å": 13.03, "film's_density_g/cm³": 6.15, "defects_per_cm³": "5e+20"}, "table_in_r²SCAN": {"columns": "the O and its metals; and at its lowest minimum, H's distances to that O and to the next in Å, the furthest move of an atom of the film in Å, and the energy. Energies are in eV, over the table's lowest.", "rows": ["72 InGaZn2 0.997 1.78 0.7 0.96", "73 In3Ga 0.982 2.13 0.6 1.51", "75 In3 0.972 2.50 0.2 0.19", "76 In2Ga 0.983 1.91 0.5 0.76", "77 In2Zn 1.056 1.47 0.4 0.69", "78 InGa2Zn 0.994 1.75 0.7 0.65", "79 InGa3 1.001 1.60 0.9 0.96", "80 In2Ga 0.999 1.69 0.8 0.14", "81 Ga3Zn 0.987 1.99 1.0 0.99", "82 InGaZn 1.007 1.64 0.3 0.55", "83 In4 0.976 2.10 0.8 1.23", "84 InGa2Zn 1.024 1.45 0.4 1.42", "85 In3Zn 0.987 1.85 0.4 0.79", "86 InGa2Zn 0.989 1.96 0.4 1.72", "87 In2GaZn 1.013 1.63 0.9 0.92", "88 In2Ga 0.990 1.90 0.4 0.33", "89 In2Ga2 1.015 1.51 0.9 1.02", "90 InGaZn2 0.990 1.94 0.5 0.46", "91 In3 1.019 1.57 0.3 0.07", "92 In3 0.995 1.72 0.8 0.54", "93 In3Zn 1.035 1.50 0.6 0.08", "94 In3Ga 1.001 1.66 1.5 0.88", "95 InGa2 1.010 1.57 0.9 0.66", "96 InGaZn2 0.988 1.85 1.5 0.32", "97 InGa2 0.986 1.85 0.2 1.57", "98 InGaZn 0.985 1.85 1.5 0.20", "99 In3Ga 0.997 1.78 0.6 1.37", "100 In3Ga 0.994 1.84 0.4 0.74", "101 In2GaZn 0.971 2.19 1.2 1.09", "102 In2Ga 1.005 1.75 0.5 1.08", "103 In2Ga2 1.005 1.66 1.0 0.95", "104 In3Zn 1.041 1.45 1.4 0.29", "105 In3Zn 0.992 1.86 0.9 0.79", "106 InGaZn 0.991 1.80 1.4 0.12", "107 InGa2 0.968 2.48 0.5 1.18", "108 InGaZn2 0.984 1.84 1.3 0.47", "109 In2GaZn 0.993 1.83 0.7 0.75", "110 In3Ga 1.011 1.68 0.3 1.73", "111 In3Zn 0.971 2.31 0.5 1.14", "112 InGaZn 0.992 1.82 0.7 0.81", "113 InGaZn 0.976 2.02 1.6 0.39", "114 In2Ga 0.981 1.89 0.8 0.84", "115 In2Ga 0.979 2.07 0.5 0.85", "116 In4 0.985 1.85 0.7 0.91", "117 In3Zn 0.970 2.40 1.6 0.57", "118 InGa2 1.048 1.43 0.3 1.18", "119 InZn2 1.019 1.55 1.6 0.00", "120 In2Ga 1.002 1.69 0.8 0.87", "121 GaZn2 0.980 2.03 0.8 0.51", "122 In3Ga 0.994 1.73 0.9 0.77", "123 InGaZn 0.969 2.37 0.9 0.68", "124 In2GaZn 0.989 1.69 0.3 1.46", "125 In4 1.007 1.58 0.4 1.41", "126 InGaZn 0.967 2.56 1.9 0.31", "127 InGa2 0.970 2.30 0.8 0.23", "128 In3GaZn 1.003 1.60 1.0 0.85", "129 In2Zn2 0.995 1.72 1.1 0.73", "130 In2GaZn 0.993 1.84 1.0 1.62", "131 In2Ga 0.989 1.74 0.6 0.77", "132 In2Ga 1.021 1.63 0.8 0.64", "133 Ga2Zn 0.974 2.30 0.3 1.45", "134 In2Ga 0.990 1.91 0.3 0.61", "135 InGa2 0.988 1.70 0.2 1.41", "136 In3Ga 0.998 1.72 0.4 0.91", "137 In3Ga 1.020 1.58 0.5 1.08", "139 InGa2 0.996 1.65 0.5 0.89", "140 In2Ga2 0.999 1.66 0.4 1.33", "141 InGa2 0.969 2.22 1.3 1.24", "142 In3 1.001 1.77 0.7 0.52", "143 Ga2Zn2 0.982 1.92 1.6 0.78", "144 In3 0.991 1.68 0.3 1.01", "145 In3 0.974 2.01 0.4 0.56", "146 In3Ga 0.980 1.98 0.7 1.15", "147 In2Zn 0.991 1.79 1.7 0.34", "148 In4 0.979 2.12 0.8 0.92", "149 In3Ga 0.976 1.95 0.7 1.04", "150 InGa2 1.075 1.44 0.8 0.41", "151 In2Ga2 0.972 2.37 0.4 0.96", "152 InGa2 1.011 1.53 0.3 1.19", "153 In3Ga 0.988 1.81 0.5 1.03", "154 In2Ga2 0.970 2.07 0.6 1.29", "155 In3Ga 1.014 1.54 1.0 1.35", "156 GaZn2 1.011 1.71 0.8 0.64", "157 In2Ga 1.009 1.71 1.4 0.46", "158 In2Ga2 0.981 2.04 0.6 1.48", "159 In3Zn 0.975 2.19 0.7 0.79", "160 In3Zn 0.987 1.76 0.4 1.10", "161 InGa2 1.013 1.64 0.7 0.91", "162 In3Zn 1.005 1.58 0.9 0.75", "163 In2GaZn 0.969 2.21 1.0 1.14", "164 InGa2Zn 0.973 2.29 1.0 1.42", "165 InGa2Zn 1.001 1.68 1.0 1.12", "166 In3Ga 0.972 2.16 0.5 1.09", "167 In2GaZn 0.974 2.29 0.8 0.68", "168 In3 0.994 1.85 1.4 0.57", "169 In2Zn 0.971 2.42 0.2 0.75", "170 In2Ga 0.992 1.88 0.6 0.77", "171 Ga2Zn 0.981 2.09 0.7 1.02", "172 In3Ga 1.065 1.45 1.1 0.98", "173 In3Ga 0.994 1.62 1.5 0.52"], "mean_eV": 0.85, "standard_deviation_eV": 0.39, "mean_by_metals_eV": {"InGaZn": "0.44 at 7 sites", "In3": "0.49 at 7 sites", "InGaZn2": "0.55 at 4 sites", "In2Zn": "0.59 at 3 sites", "In2Ga": "0.68 at 12 sites", "In3Zn": "0.70 at 9 sites", "InGa2": "0.99 at 11 sites", "In3Ga": "1.08 at 15 sites", "In2GaZn": "1.09 at 7 sites", "In4": "1.12 at 4 sites", "In2Ga2": "1.17 at 6 sites", "InGa2Zn": "1.27 at 5 sites"}}, "O_on_which_no_minimum_was_kept": {"In3Ga": 1, "In2Ga": 1}, "cell's_gap_eV": {"r²SCAN": 1.33, "HSE06": 2.38, "DD-PBE0": 3.24, "HISS": 3.36, "HSE06, relaxed": 2.49}, "lowest_at_charge_+1": [{"site": "O 119 (InZn2)", "its_metals_in_the_perfect_film_(and_how_many_O_each_has)": "Zn at 1.93 Å (4 O), Zn at 1.97 Å (5 O), In at 2.06 Å (6 O)", "hydrogen_is": "a hydroxyl", "hydrogen": [{"nearest_O_Å": 1.019, "next_O_Å": 1.55, "between_those_O_Å": 2.53, "nearest_O's_metals": "Zn at 1.98 Å (4 O), In at 2.11 Å (6 O), Zn at 2.26 Å (6 O)", "Bader_charge_e": 0.64}], "H's_wavenumbers_cm⁻¹": [2690, 1146, 1122], "film's_change": {"furthest_move": "Zn by 1.56 Å", "move_over_0.5_Å": "3 Zn, 2 O and 1 Ga", "bonds_broken": "2 In–O, 1 Ga–O and 4 Zn–O", "bonds_made": "2 Ga–O and 3 Zn–O"}, "atoms_within_3.5_Å_xyz": "H 0.00 0.00 0.00; O -0.19 -0.29 0.96; O 0.65 0.07 -1.41; Zn 1.57 0.04 1.80; Ga 1.63 -1.48 -1.24; In -0.76 -2.31 1.18; O 2.72 -0.81 0.26; O -0.45 2.86 0.00; Zn -2.01 0.17 2.22; Zn -1.43 2.35 -1.46; O 0.87 -2.96 -0.41; O 1.60 1.93 2.00; Ga -0.09 2.67 1.81; In 1.21 1.28 -2.92", "formation_energy_eV": {"r²SCAN": -1.39, "HSE06": -1.31, "DD-PBE0": -0.95, "HISS": -1.06, "HSE06, relaxed": -1.22}}, {"site": "O 91 (In3)", "its_metals_in_the_perfect_film_(and_how_many_O_each_has)": "In at 2.01 Å (5 O), In at 2.04 Å (6 O), In at 2.11 Å (6 O)", "hydrogen_is": "a hydroxyl", "hydrogen": [{"nearest_O_Å": 1.019, "next_O_Å": 1.57, "between_those_O_Å": 2.58, "nearest_O's_metals": "In at 2.10 Å (5 O), In at 2.13 Å (6 O), In at 2.27 Å (6 O)", "Bader_charge_e": 0.62}], "H's_wavenumbers_cm⁻¹": [2658, 1336, 1077], "film's_change": {"furthest_move": "O by 0.33 Å"}, "atoms_within_3.5_Å_xyz": "H 0.00 0.00 0.00; O 0.76 -0.65 -0.19; O -1.33 0.83 0.06; In 2.00 0.61 -1.33; In -0.42 -2.32 -0.80; O 1.50 1.98 0.23; O 0.13 -0.43 2.54; In -1.81 -0.29 1.83; O -2.21 -1.72 0.33; In -0.45 2.74 0.51; In 1.65 -1.65 1.64; In -1.27 1.06 -2.37; O -0.93 -1.08 -2.53; O 0.73 1.63 -2.68; O 0.35 -3.18 0.91; Zn -3.34 -0.19 -0.57; In 1.90 1.80 2.29", "formation_energy_eV": {"r²SCAN": -1.32, "HSE06": -1.14, "DD-PBE0": -0.78, "HISS": -0.77, "HSE06, relaxed": -1.07}}, {"site": "O 106 (InGaZn)", "its_metals_in_the_perfect_film_(and_how_many_O_each_has)": "Ga at 1.83 Å (4 O), Zn at 1.88 Å (4 O), In at 2.25 Å (6 O)", "hydrogen_is": "a hydroxyl", "hydrogen": [{"nearest_O_Å": 0.991, "next_O_Å": 1.8, "between_those_O_Å": 2.75, "nearest_O's_metals": "Ga at 1.95 Å (4 O), Zn at 1.97 Å (4 O), In at 2.62 Å (6 O)", "Bader_charge_e": 0.61}], "H's_wavenumbers_cm⁻¹": [3243, 1173, 902], "film's_change": {"furthest_move": "Zn by 1.41 Å", "move_over_0.5_Å": "2 Zn and 1 O", "bonds_broken": "1 In–O, 1 Ga–O and 3 Zn–O", "bonds_made": "1 Ga–O and 2 Zn–O"}, "atoms_within_3.5_Å_xyz": "H 0.00 0.00 0.00; O 0.92 -0.28 -0.26; O -1.37 0.71 0.92; Ga 1.72 -0.31 1.52; Zn 0.85 -1.45 -1.83; O 1.56 1.55 1.65; O 0.10 2.21 -1.68; In -1.73 2.26 -0.60; O 0.54 -1.20 2.62; In 1.93 2.11 -0.71; Ga -2.57 -0.60 1.47; O -1.86 -2.21 0.91; In -0.69 1.97 2.53; Zn -0.09 -2.80 1.77; O -0.87 -1.71 -2.76", "formation_energy_eV": {"r²SCAN": -1.26, "HSE06": -1.07, "DD-PBE0": -0.7, "HISS": -0.62}, "notes": ["Converging it again in HSE06 moved an atom by 0.9 Å, to another structure, so that has no value."]}], "lowest_H⁻_at_charge_−1,_from_173_starts": [{"hydrogen_is": "H on metal", "hydrogen": [{"nearest_O_Å": 2.65, "its_metals": "Ga at 1.59 Å (5 O)", "Bader_charge_e": -0.43}], "H's_wavenumbers_cm⁻¹": [1754, 724, 657], "film's_change": {"furthest_move": "In by 0.99 Å", "move_over_0.5_Å": "1 In and 1 O", "bonds_broken": "2 In–O", "bonds_made": "1 In–O"}, "atoms_within_3.5_Å_xyz": "H 0.00 0.00 0.00; Ga 1.03 1.00 0.68; O 2.64 0.07 -0.25; O -2.50 0.64 0.81; O 0.72 2.61 -0.43; O 1.56 -0.17 2.26; Ga -2.76 0.24 -0.94; O -1.70 1.30 -2.05; O -0.40 1.88 2.27; In 2.07 -1.16 -1.82; O -0.56 -3.24 0.16; O 1.64 0.78 -2.84; O -2.80 -1.57 -1.07; Zn -0.21 0.93 -3.33; Ga -2.08 2.27 1.65", "formation_energy_eV": {"r²SCAN": 1.0, "HSE06": 0.81, "DD-PBE0": 0.42, "HISS": 0.31, "HSE06, relaxed": 0.74}}, {"hydrogen_is": "H on metal", "hydrogen": [{"nearest_O_Å": 2.485, "its_metals": "In at 1.76 Å (4 O), In at 2.06 Å (5 O)", "Bader_charge_e": -0.4}], "H's_wavenumbers_cm⁻¹": [1763, 643, 386], "film's_change": {"furthest_move": "O by 1.35 Å", "move_over_0.5_Å": "1 O and 1 Zn", "bonds_broken": "1 In–O and 1 Zn–O", "bonds_made": "1 Zn–O"}, "atoms_within_3.5_Å_xyz": "H 0.00 0.00 0.00; In -0.77 -1.39 -0.74; In 0.14 1.36 1.54; O 1.95 1.47 0.44; O -1.93 1.25 1.36; O 0.96 -2.68 -0.76; O -0.37 -1.06 -2.76; O -2.14 -2.04 0.77; O 0.46 -0.13 3.13; Zn 1.31 2.84 -0.80; O -0.19 3.29 0.38; Zn 2.55 -2.16 0.20; O 0.37 2.42 -2.42", "formation_energy_eV": {"r²SCAN": 1.11, "HSE06": 0.9, "DD-PBE0": 0.51, "HISS": 0.34, "HSE06, relaxed": 0.86}}], "level_(+1/−1)_with_H⁻_alone_at_−1,_from_the_conduction_edge_eV": {"r²SCAN": 1.19, "HSE06": 1.06, "DD-PBE0": 0.69, "HISS": 0.69, "HSE06, relaxed": 0.98}, "methods_agree_on_its_sign": true, "lowest_hydroxyls_beside_two_trapped_electrons_at_charge_−1,_from_387_starts": [{"hydrogen_is": "a hydroxyl", "hydrogen": [{"nearest_O_Å": 1.023, "next_O_Å": 1.49, "between_those_O_Å": 2.51, "nearest_O's_metals": "Zn at 1.96 Å (4 O), In at 2.12 Å (6 O)", "Bader_charge_e": 0.61}], "trapped_electrons": {"of_the_highest_filled_level": "In with 3 O has 38% (and gains 0.96 e)"}, "H's_wavenumbers_cm⁻¹": [2560, 1348, 1003], "film's_change": {"furthest_move": "Zn by 1.32 Å", "move_over_0.5_Å": "2 Zn and 3 O", "bonds_broken": "2 In–O and 3 Zn–O", "bonds_made": "1 Ga–O and 2 Zn–O"}, "atoms_within_3.5_Å_xyz": "H 0.00 0.00 0.00; O 0.20 0.82 0.57; O -0.19 -1.27 -0.75; Zn -1.24 1.93 -0.15; In 2.23 0.30 0.92; In -1.58 -1.98 0.65; O -1.83 -0.41 2.08; O 2.47 0.02 -1.33; O -2.24 0.79 -1.67; In 1.77 -2.09 -1.35; In -1.08 -1.20 -2.64; O 2.36 -1.90 0.74; O 1.62 -0.36 3.00; In -0.13 1.17 3.25; Ga 1.58 0.44 -3.09", "formation_energy_eV": {"r²SCAN": 0.38, "HSE06": 0.22, "DD-PBE0": -0.12, "HISS": 0.02, "HSE06, relaxed": 0.14}, "notes": ["Here, in r²SCAN, the highest filled level lies over the conduction edge or within 0.3 eV of it, so in a larger cell the band may take its electrons."]}, {"hydrogen_is": "a hydroxyl", "hydrogen": [{"nearest_O_Å": 0.968, "next_O_Å": 2.76, "between_those_O_Å": 2.94, "nearest_O's_metals": "Zn at 2.20 Å (5 O), In at 2.24 Å (6 O), In at 2.27 Å (5 O)", "Bader_charge_e": 0.55}], "trapped_electrons": {"of_the_highest_filled_level": "In with 3 O has 28% (and gains 0.79 e), In with 5 O has 11% (and gains 0.25 e)", "closest_of_those_metals": "In–In at 2.90 Å, against 3.65 in the perfect film"}, "H's_wavenumbers_cm⁻¹": [3718, 836, 609], "film's_change": {"furthest_move": "O by 1.64 Å", "move_over_0.5_Å": "2 O, 1 In and 1 Ga", "bonds_broken": "3 In–O and 1 Ga–O", "bonds_made": "1 In–O and 1 Zn–O"}, "atoms_within_3.5_Å_xyz": "H 0.00 0.00 0.00; O 0.15 -0.36 -0.89; In -1.16 -2.17 -0.86; Zn 0.09 1.38 -2.24; In 2.40 -0.49 -1.10; O -0.31 -2.54 1.03; Ga -2.59 0.97 -0.18; O -1.50 2.03 -1.27; O -2.70 -0.84 -0.21; O -2.11 1.24 1.56; O 2.81 0.83 0.57; O 0.82 2.87 0.21; Ga 1.44 2.02 1.70; O 2.60 -1.92 0.59; O 2.01 1.51 -2.13", "formation_energy_eV": {"r²SCAN": 0.48, "HSE06": 0.23, "DD-PBE0": -0.14, "HISS": -0.18, "HSE06, relaxed": 0.16}, "notes": ["Here, in r²SCAN, the highest filled level lies over the conduction edge or within 0.3 eV of it, so in a larger cell the band may take its electrons."]}, {"hydrogen_is": "a hydroxyl", "hydrogen": [{"nearest_O_Å": 0.985, "next_O_Å": 1.65, "between_those_O_Å": 2.6, "nearest_O's_metals": "Zn at 2.04 Å (4 O), In at 2.10 Å (6 O)", "Bader_charge_e": 0.61}], "trapped_electrons": {"of_the_highest_filled_level": "In with 4 O has 23% (and gains 0.67 e), Zn with 3 O has 20% (and gains 0.40 e)", "closest_of_those_metals": "In–Zn at 2.68 Å, against 3.49 in the perfect film"}, "H's_wavenumbers_cm⁻¹": [3288, 1010, 925], "film's_change": {"furthest_move": "O by 1.92 Å", "move_over_0.5_Å": "5 O, 3 Zn and 2 In", "bonds_broken": "5 In–O, 1 Ga–O and 4 Zn–O", "bonds_made": "2 In–O, 1 Ga–O and 3 Zn–O"}, "atoms_within_3.5_Å_xyz": "H 0.00 0.00 0.00; O -0.96 0.19 0.10; O 1.61 0.23 -0.25; Zn -0.89 2.18 -0.29; O 0.50 -1.81 -1.74; Zn 1.85 0.16 1.82; In -2.00 -0.42 -1.61; Ga 2.10 -1.57 -0.56; In 0.12 -1.82 2.32; In 1.91 1.45 -1.87; O 0.13 3.08 0.95; O -2.33 1.81 -1.51; O 0.24 2.67 -2.12", "formation_energy_eV": {"r²SCAN": 0.53, "HSE06": 0.31, "DD-PBE0": -0.05, "HISS": 0.04, "HSE06, relaxed": 0.26}, "notes": ["The film doesn't go back once this form is undone, but in r²SCAN stays 0.73 eV over where it began, which could hide a gain of its own."]}], "that_level_with_the_lower_of_H⁻_and_a_hydroxyl_beside_two_trapped_electrons_eV": {"r²SCAN": 0.88, "HSE06": 0.76, "DD-PBE0": 0.41, "HISS": 0.44, "HSE06, relaxed": 0.68}, "methods_agree_on_that_one's_sign": true, "note_on_it": "In r²SCAN it rests on a shallow trap, whose electrons the band may take in a larger cell.", "notes": ["The defect was undone at 68 minima of charge +1, and the film gained under 0.05 eV at each."], "run_times": ["rough r²SCAN relaxations of a search, in our DFT code, 52 runs (175 atoms): 125 to 703 s each on 8 vCPUs (AMD EPYC, Intel Xeon).", "rough r²SCAN relaxations of a search, in our DFT code, 29 runs (174 to 175 atoms): 7 to 51 s each on one H200.", "r²SCAN single points at the search's sites, with the search for lower states, in our DFT code, 5 runs (175 atoms): 19 to 112 s each on one H200.", "r²SCAN relaxation and single point, in our DFT code, 10 runs (174 to 175 atoms): 12 to 24 s each on one H200.", "single points in HSE06, DD-PBE0, HISS, with the search for lower states, in our DFT code, 22 runs (174 to 175 atoms): 37 to 59 s each on one H200.", "HSE06 relaxation and single point, in our DFT code, 10 runs (174 to 175 atoms): 21 to 45 s each on one H200.", "single points in r²SCAN, HSE06, DD-PBE0, HISS, with the search for lower states, in our DFT code (174 atoms): 120 s on one H200.", "single points in HSE06, with the search for lower states, in our DFT code (174 atoms): 36 s on one H200.", "the whole cell's rough r²SCAN force constants, by finite differences, in our DFT code, 19 runs (175 atoms): 128 to 234 s each on one H200.", "r²SCAN saddle search and single point, in our DFT code, 12 runs (175 atoms): 13 to 28 s each on one H200.", "HSE06 saddle search and single point, in our DFT code, 12 runs (175 atoms): 28 to 65 s each on one H200.", "the molecule H₂ in each method, in our DFT code (2 atoms): 179 s on 8 vCPUs (AMD EPYC).", "r²SCAN relaxation and single point, in our DFT code, 6 runs (174 to 175 atoms): 213 to 536 s each on 8 vCPUs (AMD EPYC, Intel Xeon).", "single points in HSE06, DD-PBE0, HISS, with the search for lower states, in our DFT code, 7 runs (175 atoms): 40 to 61 s each on one H100.", "HSE06 relaxation and single point, in our DFT code, 4 runs (175 atoms): 25 to 40 s each on one H100.", "the whole cell's rough r²SCAN force constants, by finite differences, in our DFT code, 4 runs (175 atoms): 152 to 174 s each on one H100.", "r²SCAN saddle search and single point, in our DFT code, 3 runs (175 atoms): 221 to 420 s each on 8 vCPUs (AMD EPYC, Intel Xeon).", "HSE06 saddle search and single point, in our DFT code, 3 runs (175 atoms): 35 to 42 s each on one H100.", "r²SCAN force constants by finite differences, in our DFT code, 9 runs (175 atoms): 10 to 18 s each on one H200.", "r²SCAN force constants by finite differences, in our DFT code, 4 runs (175 atoms): 367 to 1,426 s each on 8 vCPUs (AMD EPYC, Intel Xeon).", "rough r²SCAN relaxations of a search, in our DFT code, 102 runs (174 to 175 atoms): 187 to 2,647 s each on 4 vCPUs (AMD EPYC, Intel Xeon)."]}